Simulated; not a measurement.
{"formula": "CaSbO3", "space_group": "R3", "property": "dielectric response", "method": {"name": "r²SCAN perturbation theory, at 0 K", "program": "dft", "known_error": "In our tests against measurements, in r²SCAN, electronic permittivities of main-group and closed-shell compounds were typically 4% too high (65 crystals)."}, "notes": ["The indices and the reflectance, at normal incidence, hold well below the gap and above the vibrations, and the polarisability is by Clausius and Mossotti's relation. A single permittivity is a mean over directions, and the single index and the reflectance follow from the mean electronic permittivity. The principal indices are listed lowest first, and the birefringence is their spread.", "Tensors have x along a and y in the plane of a and b, and a Born tensor is that of the atom at its site's listed position, with a row for each direction of the field. An element's sites are numbered in the structure's order.", "The listed frequencies are harmonic, at Γ and transverse, with each degenerate set given once, and a negative one is imaginary. Stability away from Γ wasn't calculated.", "The values leave out spin–orbit coupling.", "The remaining notes are on the crystal's structure and ground state.", "The gap in r²SCAN is typically 20 to 30% too narrow, by our tests."], "caution": "Some of these results are doubtful; see the notes after them.", "structure": {"cell": {"a": 5.702, "c": 14.846}, "sites": [["Ca", "3a", 0, 0, 0], ["Ca", "3a", 0, 0, 0.2727], ["Sb", "3a", 0, 0, 0.4851], ["Sb", "3a", 0, 0, 0.784], ["O", "9b", 0.0703, 0.7327, 0.5519], ["O", "9b", 0.0801, 0.3774, 0.069]], "relaxed_in": "r²SCAN", "starting_structure": "a calculated one from the Open Quantum Materials Database"}, "values": {"static_permittivity": null, "electronic_permittivity": 4.31, "ionic_permittivity": null, "refractive_index": 2.08, "principal_refractive_indices": [1.943, 2.14, 2.14], "birefringence": 0.198, "reflectance_below_the_gap": 0.122, "electronic_polarisability_Å3_per_formula_unit": 8.73, "static_permittivity_tensor": null, "electronic_permittivity_tensor": [[4.58, 0, 0], [0, 4.58, 0], [0, 0, 3.77]], "born_charges_e": [{"site": "Ca1", "mean": 2.56, "tensor": [[2.45, 0.03, 0], [-0.03, 2.45, 0], [0, 0, 2.78]]}, {"site": "Ca2", "mean": 2.54, "tensor": [[2.41, 0.15, 0], [-0.15, 2.41, 0], [0, 0, 2.79]]}, {"site": "Sb1", "mean": 4.44, "tensor": [[5.08, 0.06, 0], [-0.06, 5.08, 0], [0, 0, 3.17]]}, {"site": "Sb2", "mean": 4.45, "tensor": [[5.28, -0.05, 0], [0.05, 5.28, 0], [0, 0, 2.77]]}, {"site": "O1", "mean": -2.32, "tensor": [[-2.99, 0.66, 0.37], [0.41, -1.91, 0.27], [0.29, 0.34, -2.07]]}, {"site": "O2", "mean": -2.33, "tensor": [[-3.15, -0.6, 0.25], [-0.22, -2.1, -0.32], [0.54, -0.37, -1.76]]}], "infrared_active_frequencies_cm-1": [-31, 133, 181, 203, 206, 225, 253, 257, 287, 307, 325, 371, 383, 447, 514, 557, 607, 696], "permittivity_that_each_adds": null, "other_optical_frequencies_cm-1": [], "highest_polar_longitudinal_frequency_cm-1": 707}, "ground_state": {"method": "r²SCAN", "program": "dft", "energy_above_hull_meV_per_atom": 136, "magnetic_order": "none"}, "notes_on_the_results": {"notes": ["The static permittivity is too unsure to count as a result. A polar vibration, at 31i cm⁻¹, is too near zero to tell whether the crystal would distort, since for such a vibration a real frequency under 32 cm⁻¹ can't be told from an imaginary one. From the electrons and the real vibrations alone, the static permittivity would be 13.7 in the plane of a and b and 13.2 along c, with a mean of 13.5. That leaves out a polar vibration that came out imaginary or at zero, so a real crystal's value may be far higher for a field along that vibration's dipole.", "The lowest optical vibration's kinetic energy is 51% O and 44% Sb, and the highest one's 99% O.", "By site, the lowest vibration's kinetic energy is 43% Sb2, 34% O2 and 17% O1."]}, "run_times": {"this_property": ["r²SCAN DFPT Γ-point phonons, permittivity and Born charges with their ground state (10 atoms, 5×5×5 k-mesh, further k-points of its own for the field's response): 30 s on 16 vCPUs (Intel Xeon)."]}}